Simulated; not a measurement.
{"formula": "Fe7Al2", "space_group": "P-3m1", "property": "magnetic ground state among collinear orders", "method": {"name": "r²SCAN", "program": "dft", "known_error": "On metals of V to Ni other than oxides and halides in our tests, it told rightly whether a magnet has a net moment or is an antiferromagnet in 82 of 96, made strong magnets' net moments 14% too large on average, and gave moments to 13 of 22 that have no magnetic order. Its competing phases and elements may have used one too. Put on one zero, their energies agreed within 0.13 meV per atom in nine of ten, but about one magnetic run in fifty ended in another state."}, "notes": ["The moments are spins alone, and a site's is that within a sphere whose radius is about 0.4 of its atom's shortest bond.", "A label such as Fe1 counts that element's sites, in the structure's order.", "Moments that are too large can reverse the polarisation's sign, as they do in iron.", "r²SCAN puts the magnetic metals Cr, Fe and Co too low in energy beside many of their compounds, so one that has been made can seem unstable, most of all where that element is among its competing phases.", "In our tests r²SCAN made most magnetic metals' net moments too large, a few by over half. A weak moment can be several times too large, and even a large one may not be real."], "caution": "Some of these results are doubtful; see the notes after them.", "values": {"magnetic_order": "ferromagnetic", "kind_of_order_is_decided_in_this_method": true, "net_moment_μB_per_formula_unit": 17.25, "magnetisation_T": 1.85, "site_moments_μB": {"Fe1": 2.6, "Fe2": 2.57, "Fe3": 2.66, "Fe4": 2.64, "Al": -0.12}, "spin_polarisation_at_fermi_level_percent": -42, "list_of_orders": [{"order": "parallel spins", "energy_meV_per_magnetic_atom": 0}, {"order": "spins opposed in none of the Fe2–Fe2 pairs at 2.39 Å, none of the Fe3–Fe4 pairs at 2.43 Å, none of the Fe2–Fe4 pairs at 2.46 Å, half of the Fe1–Fe3 pairs at 2.49 Å and none of the Fe4–Fe4 pairs at 2.58 Å", "energy_meV_per_magnetic_atom": 88}, {"order": "spins opposed in all of the Fe2–Fe2 pairs at 2.39 Å, none of the Fe3–Fe4 pairs at 2.43 Å, none of the Fe2–Fe4 pairs at 2.46 Å, none of the Fe1–Fe3 pairs at 2.49 Å and all of the Fe4–Fe4 pairs at 2.58 Å", "energy_meV_per_magnetic_atom": 103}]}, "structure": {"cell": {"a": 4.098, "c": 7.458}, "sites": [["Fe", "1a", 0, 0, 0], ["Fe", "2c", 0, 0, 0.3398], ["Fe", "2d", "1/3", "2/3", 0.1058], ["Fe", "2d", "1/3", "2/3", 0.4315], ["Al", "2d", "1/3", "2/3", 0.7704]], "relaxed_in": "r²SCAN", "starting_structure": "a guess, made by putting other elements into another crystal's structure, and relaxing or resizing it with learned potentials"}, "ground_state": {"method": "r²SCAN", "program": "dft", "energy_above_hull_meV_per_atom": 9}, "notes_on_the_results": {"notes": ["By their coarse meshes of k-points, the list's energies can be several meV off.", "The polarisation is averaged over about 0.1 eV, and is negative since it favours the minority spin.", "This is the lowest state found from 39 collinear starts. The list's distances and energies, per Fe, are from rougher runs with fewer k-points, on the structure relaxed from parallel spins. With the two compared states relaxed and with the full k-points, the best other state lies 85 meV per Fe higher. The list leaves out further states, from +143 up."]}}